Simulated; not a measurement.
{"formula": "Sc2AgSe", "space_group": "Cmcm", "property": "electric field gradients and quadrupole couplings", "method": {"name": "r²SCAN", "program": "dft", "known_error": "In our tests on 74 crystals, 83 quadrupole couplings of various elements lay typically 10% from the measured ones, and within 25% four times in five, though small ones can be far off."}, "notes": ["The gradients are for atoms at rest. Vzz is the tensor's principal value of largest size. A coupling is the size of eQVzz/h, for the isotope's tabulated quadrupole moment Q (Stone, IAEA, INDC(NDS)-0833, 2021). A site's number counts its element's sites in the structure's order."], "caution": "Some of these results are doubtful; see the notes after them.", "structure": {"cell": {"a": 3.805, "b": 21.878, "c": 3.97}, "sites": [["Sc", "4c", 0, 0.0701, 0.25], ["Sc", "4c", 0, 0.3182, 0.25], ["Ag", "4c", 0, 0.4553, 0.25], ["Se", "4c", 0, 0.193, 0.25]], "relaxed_in": "r²SCAN", "starting_structure": "a guess, made by putting other elements into a known structure and scaling its cell"}, "values": {"sites": {"Sc1": {"Vzz_1e21_V_per_m2": 0.46, "asymmetry": 0.93, "Vzz_axis": "along b (towards a neighbouring Se)", "isotope": "45Sc", "quadrupole_coupling_size_MHz": 2.43, "highest_NQR_line_MHz": 0.471}, "Sc2": {"Vzz_1e21_V_per_m2": -1.91, "asymmetry": 0.03, "Vzz_axis": "along b (along its bonds to Ag and Se)", "isotope": "45Sc", "quadrupole_coupling_size_MHz": 10.2, "highest_NQR_line_MHz": 2.18}, "Ag": {"Vzz_1e21_V_per_m2": -11.8, "asymmetry": 0.15}, "Se": {"Vzz_1e21_V_per_m2": -2.56, "asymmetry": 0.95}}}, "ground_state": {"method": "r²SCAN", "program": "dft", "energy_above_hull_meV_per_atom": 37, "magnetic_order": "none"}, "notes_on_the_results": {"notes": ["At Sc1, a coarser mesh of k-points changes the gradient by 6%.", "At Ag and Se, a coarser mesh of k-points may change the gradient by up to a quarter, or by 0.04 × 10²¹ V/m² where it is small.", "Where the asymmetry is near 1, Vzz's sign and axis say little."]}, "run_times": {"this_property": ["r²SCAN single point with electric field gradients, 2 runs (8 atoms): 12 s (1,280 k-points) and 28 s (2,700 k-points) on 16 vCPUs (AMD EPYC)."]}}